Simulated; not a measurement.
{"formula": "SrPd2F11", "space_group": "I4/mcm", "property": "plasma frequency and Fermi velocity", "method": {"name": "r²SCAN", "program": "The DFT code and BoltzTraP2 26.3.1", "known_error": "In our tests on 28 metals, its plasma frequencies missed the measured ones by 13% in the median and were mostly too high, most of all in the magnets Fe and FeSn, at 1.7 and 2.6 times the measured."}, "notes": ["BoltzTraP2 interpolated the bands from 834 irreducible k-points. The sums over the Fermi surface are at 300 K, without spin–orbit coupling. The plasma frequency is Drude's, unscreened. All electrons are taken to have one mean free path λ, which isn't calculated. Correlations that make electrons heavier are left out.", "These are the figures of the magnetic order that is given, and can change much with that order.", "The remaining notes are on the crystal's structure and ground state.", "Without a U, r²SCAN can turn an insulating oxide or halide with moments into a metal.", "r²SCAN can give a metal moments that are too large, or that the real one lacks, and can choose the wrong order."], "caution": "The crystal's structure or ground state is in some doubt; see the notes after the results.", "structure": {"cell": {"a": 8.934, "c": 10.621}, "sites": [["Sr", "4a", 0, 0, 0.25], ["Pd", "8h", 0.158, 0.658, 0], ["F", "4d", 0, 0.5, 0], ["F", "8h", 0.3025, 0.8025, 0], ["F", "32m", 0.0544, 0.2336, 0.3738]], "relaxed_in": "r²SCAN", "starting_structure": "a calculated one from the Alexandria database"}, "values": {"plasma_frequency_eV": 0.72, "rms_fermi_velocity_1e5_m_per_s": 0.62, "resistivity_times_mean_free_path_1e-16_ohm_m2": 63.6, "lowest_plasma_frequency_eV": 0.38, "highest_plasma_frequency_eV": 0.85, "resistivity_times_mean_free_path_along_best_axis_1e-16_ohm_m2": 48.2, "resistivity_times_mean_free_path_along_worst_axis_1e-16_ohm_m2": 177, "spin_polarisation_of_current_percent": -100}, "ground_state": {"method": "r²SCAN", "program": "dft", "energy_above_hull_meV_per_atom": 32, "magnetic_order": "ferromagnetic", "kind_of_order_is_decided_in_this_method": false}, "notes_on_the_results": {"notes": ["The plasma frequency is 0.85 eV in the ab plane and 0.38 along c, with a root mean square of 0.72.", "The resistivity times λ is 48.2 × 10⁻¹⁶ Ω m² in the ab plane and 177 along c, with a harmonic mean of 63.6.", "The mean plasma frequency is 0.03 eV for the majority spin and 0.72 eV for the minority spin, which add in squares. In these sums the two spins have 0.00 and 0.78 states per eV and atom. With one relaxation time, the current's spin polarisation is 100%, in favour of the minority spin.", "The remaining notes are on the crystal's structure and ground state.", "The magnetic order is undecided, since the lowest states are too close to rank with confidence.", "The ground state's Fermi level lies about 0.1 eV below a gap of about 1.6 eV, with 2 holes between them for every 28 atoms."]}, "run_times": {"this_property": ["r²SCAN single point with band energies, 12 runs (28 atoms, 6×6×6 k-mesh, spin-polarised): from 31 s (bands at 27 k-points) to 2.0 min (bands at 320 k-points) on 16 vCPUs (AMD EPYC), summing to 14 min.", "BoltzTraP2, band interpolation and Boltzmann transport, 5 runs (28 atoms, 20 bands): from 5 s (59 irreducible k-points) to 11 s (834 irreducible k-points) on 4 vCPUs (AMD EPYC), summing to 33 s.", "Together these used 3.8 vCPU-hours."]}}